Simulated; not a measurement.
{"title": "β-hydride elimination, on α-cristobalite SiO₂(101) with 4.9 single silanols per nm²: first Hf(NEtMe)₄ binds at O–H and loses NEtMe as HNEtMe; and in this step the grafted group's NEtMe gives a hydrogen to the central atom and leaves", "sort": "β-hydride elimination", "process": "Steps of this sort occur in a precursor's thermal decomposition, as in chemical vapour deposition. These molecules and this surface are one of many combinations that were calculated for comparison, and need not be a working process.", "equation": "O–Hf(NEtMe)₃* → O–HfH(NEtMe)₂* + MeN=CHMe", "notation": "A star marks what is bound to the surface. The atoms before a grafted atom count the surface's hydrogens that its ligands have taken, and it may be bonded to more. NEtMe is ethylmethylamido.", "surface": "α-cristobalite SiO₂(101) with 4.9 single silanols per nm², carrying the product of O–H* + Hf(NEtMe)₄ → O–Hf(NEtMe)₃* + HNEtMe. Its Hf atom is bonded to one O and one OH of the face's own", "molecules": ["Hf(NEtMe)₄, tetrakis(ethylmethylamido)hafnium (TEMAH)"], "series": [{"series": "on several surfaces: first Hf(NEtMe)₄ binds at X–H and loses NEtMe as HNEtMe; and in this step the grafted group's NEtMe gives a hydrogen to the central atom and leaves", "what_changes": "the surface", "here": "α-cristobalite SiO₂(101) with 4.9 single silanols per nm²"}, {"series": "on α-cristobalite SiO₂(101) with 4.9 single silanols per nm²: first M(NEtMe)₄ binds at O–H and loses NEtMe as HNEtMe; and in this step the grafted group's NEtMe gives a hydrogen to the central atom and leaves", "what_changes": "the central atom M", "here": "Hf"}, {"series": "on α-cristobalite SiO₂(101) with 4.9 single silanols per nm²: first HfL₄ binds at O–H and loses L as HL; and in this step the grafted group's L gives a hydrogen to the central atom and leaves", "what_changes": "the ligand L", "here": "NEtMe"}], "method": {"slab": "The slab was cut from the bulk crystal, with two sheets of tetrahedra. Its lowest layers are held at the bulk's places, and their cut bonds are capped with H. Its top was annealed with the learned potential PET-MAD-S 1.6, and r²SCAN+rVV10 then chose among several forms. The cell has r²SCAN+rVV10's own lattice constants. For this record DFT relaxed all but the 40 held atoms of the slab's 148 (HfSi₃₂C₉H₃₉N₃O₆₄), in a periodic cell of 12.86 by 12.86 Å at 99° (1.63 nm²) that is 25 Å high.", "dft": "Plane-wave PAW DFT in our DFT code, with a cutoff of 540 eV (around which the plane waves fade out), the Γ point alone, Gaussian smearing of 0.01 eV and a dipole correction. Each gas is one molecule in a box, at the same cutoff. Structures were converged on r²SCAN+rVV10's own forces, to 0.03 eV/Å unless a doubt says otherwise, by our optimiser, in which a learned potential only chooses the next point. Each energy is then a single point with a search for lower electronic states, magnetic ones included. The values in HSE06-D3(BJ), rev-vdW-DF2, RPBE and ωB97M-V are such single points on r²SCAN+rVV10's structures, and not those methods' own minima or saddles. RPBE has no dispersion term, so can put a state that dispersion binds, as it does a large adsorbed molecule, far too high.", "search": "Paths were searched with the potential PET-MAD (PET-MAD-S 1.6, learned from r²SCAN without spin), with D3(BJ) added. From 3 choices of reacting atoms it relaxed 224 poses with the bonds half made, tried to climb from 44 of them to saddles, and drove the bonds from 20 other starts, and found 17 paths, repeats included. A second learned potential made 149 further searches for saddles. The path that is given began as the second potential's proposal. 6 of the lowest paths were then tried in DFT. The record gives one that runs downhill from the gas if there is one, and otherwise the lowest, preferring those without side reactions. Each saddle has a negative curvature in DFT, and was followed down on both sides. A lower path, or another reaction altogether, may exist.", "zero_point_terms": "They are harmonic, from the vibrations of 18 atoms at and around the reacting bonds, with all the others held. Each is for r²SCAN+rVV10's own states, and needn't suit a method whose value is between others.", "warnings": "The optimiser's points go through the program's interface for dynamics, which can warn of a trajectory's energy whenever the search jumps to an unrelated structure. A real change of electronic state at a given structure shows against its single point, and is then listed as a doubt."}, "known_errors": ["This sort of step hasn't been checked against measurements. Where 17 of our saddles' energies from the gas were set against experiments, mostly for small molecules on silicon and metals, r²SCAN+rVV10 was off by 0.38 eV on average (70% of their mean size), and too low in 16. On the same structures the error was 0.30 eV (55%) in rev-vdW-DF2, 0.28 eV (51%) in RPBE.", "In 97 random steps of this kind, searched with one potential, a second search with twice the tries found a path more than 0.1 eV lower, or one with no barrier, in 16, where barriers averaged 0.9 eV. Three slower ones hadn't ended, and neither search can find a mechanism that wasn't among its routes.", "On our structures, mostly of non-metals, VASP's single points repeated 133 of r²SCAN+rVV10's barriers to 0.008 eV on average (1% of their mean size), and 159 reaction energies to 0.012 eV (1%). A finer k-mesh moved such values by under 0.01 eV on average (under 1%), and by 0.17 eV at most.", "Energies are electronic ones, extrapolated to no smearing, with no zero-point, thermal or entropy terms and no spin–orbit coupling. They hold for this slab and coverage, and the slab's size wasn't varied for this case."], "doubts": ["Some of these results are doubtful; see the notes after them."], "reacting_bonds": {"site_and_mechanism": "from a CH₂ bonded to one C and one N", "bonds_to_form": ["Hf112–H145"], "bonds_to_break": ["C138–H145"], "bonds_free_to_break_or_stay": ["Hf112–N139"]}, "outcome": "One saddle was found on the path. The path's largest rise is from the surface before the step to the products apart.", "values": [{"quantity": "barrier", "definition": "The energy of the saddle less that of the surface before the step. The path itself starts 0.17 eV above the latter, and no barrier between those two was calculated.", "eV": {"r²SCAN+rVV10": 1.67, "HSE06-D3(BJ)": 1.77, "rev-vdW-DF2": 1.59, "RPBE": 1.61, "ωB97M-V": 1.68}, "agreement": "The slab's 4 methods with dispersion span 0.18 eV, or 11% of r²SCAN+rVV10's value.", "zero_point_term_to_add_eV": {"r²SCAN+rVV10": -0.14}}, {"quantity": "reverse barrier", "definition": "The energy of the saddle less that of the path's end.", "eV": {"r²SCAN+rVV10": 0.42, "HSE06-D3(BJ)": 0.45, "rev-vdW-DF2": 0.44, "RPBE": 0.49, "ωB97M-V": 0.42}, "agreement": "The slab's 4 methods with dispersion span 0.03 eV, or 7% of r²SCAN+rVV10's value.", "zero_point_term_to_add_eV": {"r²SCAN+rVV10": -0.01}}, {"quantity": "largest rise", "definition": "Each method's own largest rise from one state to a later one, between the reactants and the products, among the states that it calculated. In r²SCAN+rVV10 it's from the surface before the step to the products apart.", "eV": {"r²SCAN+rVV10": 2.3, "HSE06-D3(BJ)": 2.24, "rev-vdW-DF2": 2.09, "RPBE": 1.61, "ωB97M-V": 2.24}, "agreement": "The slab's 4 methods with dispersion span 0.21 eV, or 9% of r²SCAN+rVV10's value.", "zero_point_term_to_add_eV": {"r²SCAN+rVV10": -0.2}}, {"quantity": "reaction energy", "definition": "The energy of the products apart less that of the surface before the step. It's negative where the step releases energy. The surface after was relaxed from this path's end, and may not be in its lowest form.", "eV": {"r²SCAN+rVV10": 2.3, "HSE06-D3(BJ)": 2.24, "rev-vdW-DF2": 2.09, "RPBE": 1.09, "ωB97M-V": 2.24}, "agreement": "The slab's 4 methods with dispersion agree on the sign, and span 0.21 eV, or 9% of r²SCAN+rVV10's value. RPBE, without dispersion, has the same sign as r²SCAN+rVV10.", "zero_point_term_to_add_eV": {"r²SCAN+rVV10": -0.2}}, {"quantity": "reaction energy to the lowest product found", "definition": "The same equation's energy, to the lowest product of a separate search over sites and conformers, which a learned potential proposed and DFT relaxed. No path to that product was calculated. This case's series take this value. Its route or site, before it relaxed: from a CH₂ bonded to one C and one N. In it Hf112 is bonded to H121, O98, N127, N139, O104 and C140; H121 is bonded to Hf112.", "eV": {"r²SCAN+rVV10": 2.14, "HSE06-D3(BJ)": 2.11, "rev-vdW-DF2": 1.94, "RPBE": 0.96, "ωB97M-V": 2.12}, "agreement": "The slab's 4 methods with dispersion agree on the sign, and span 0.20 eV, or 9% of r²SCAN+rVV10's value. RPBE, without dispersion, has the same sign as r²SCAN+rVV10."}, {"quantity": "reaction energy before anything leaves", "definition": "The energy of the path's end less that of the surface before the step.", "eV": {"r²SCAN+rVV10": 1.25, "HSE06-D3(BJ)": 1.32, "rev-vdW-DF2": 1.15, "RPBE": 1.12, "ωB97M-V": 1.26}, "agreement": "The slab's 4 methods with dispersion agree on the sign, and span 0.17 eV, or 14% of r²SCAN+rVV10's value. RPBE, without dispersion, has the same sign as r²SCAN+rVV10.", "zero_point_term_to_add_eV": {"r²SCAN+rVV10": -0.13}}, {"quantity": "desorption energy of what leaves", "definition": "The energy of the products apart less that of the path's end. It includes the surface's relaxation afterwards, and no barrier to it was searched for.", "eV": {"r²SCAN+rVV10": 1.05, "HSE06-D3(BJ)": 0.92, "rev-vdW-DF2": 0.94, "RPBE": -0.03, "ωB97M-V": 0.98}, "agreement": "The slab's 4 methods with dispersion agree on the sign, and span 0.13 eV, or 12% of r²SCAN+rVV10's value.", "zero_point_term_to_add_eV": {"r²SCAN+rVV10": -0.07}}], "rate_constants": {"about": "log₁₀ of rates in s⁻¹ over one saddle at one site, by harmonic transition-state theory. Each takes its method's energies, and r²SCAN+rVV10's quantum vibrations of the atoms that the zero-point terms cover, with those under 50 cm⁻¹ raised to that. The spread is that of the methods with dispersion. It isn't the whole error, since tunnelling, other paths, anharmonic motion and the other atoms' entropy are left out. None is given where a barrier is too low for the theory, or from a molecule that the method binds by under 3kT. They haven't been checked against measurements, and aren't rates of growth or etching.", "tables": [{"of": "From the surface before the step over the saddle. The products lie above this saddle, so the whole step can be far slower.", "rates": [{"celsius": 100, "log10_per_second": {"r²SCAN+rVV10": -8.2, "HSE06-D3(BJ)": -9.5, "rev-vdW-DF2": -7.1, "RPBE": -7.4, "ωB97M-V": -8.3}, "spread_in_decades": 2.4}, {"celsius": 200, "log10_per_second": {"r²SCAN+rVV10": -3.7, "HSE06-D3(BJ)": -4.8, "rev-vdW-DF2": -2.9, "RPBE": -3.1, "ωB97M-V": -3.8}, "spread_in_decades": 1.9}, {"celsius": 300, "log10_per_second": {"r²SCAN+rVV10": -0.8, "HSE06-D3(BJ)": -1.7, "rev-vdW-DF2": -0.1, "RPBE": -0.3, "ωB97M-V": -0.9}, "spread_in_decades": 1.6}, {"celsius": 400, "log10_per_second": {"r²SCAN+rVV10": 1.2, "HSE06-D3(BJ)": 0.5, "rev-vdW-DF2": 1.8, "RPBE": 1.7, "ωB97M-V": 1.2}, "spread_in_decades": 1.3}]}, {"of": "Backwards from the path's end over the saddle. The molecule can desorb instead, so this doesn't rank gases by how readily they react.", "rates": [{"celsius": 100, "log10_per_second": {"r²SCAN+rVV10": 7.1, "HSE06-D3(BJ)": 6.7, "rev-vdW-DF2": 6.8, "RPBE": null, "ωB97M-V": 7.1}, "spread_in_decades": 0.4}, {"celsius": 200, "log10_per_second": {"r²SCAN+rVV10": 8.3, "HSE06-D3(BJ)": 8.0, "rev-vdW-DF2": 8.1, "RPBE": null, "ωB97M-V": 8.3}, "spread_in_decades": 0.3}, {"celsius": 300, "log10_per_second": {"r²SCAN+rVV10": 9.1, "HSE06-D3(BJ)": 8.8, "rev-vdW-DF2": 8.9, "RPBE": null, "ωB97M-V": 9.1}, "spread_in_decades": 0.3}, {"celsius": 400, "log10_per_second": {"r²SCAN+rVV10": 9.7, "HSE06-D3(BJ)": 9.5, "rev-vdW-DF2": 9.5, "RPBE": null, "ωB97M-V": 9.7}, "spread_in_decades": 0.2}]}]}, "notes": ["The first search's path had its top at +1.67 eV from the surface before the step in r²SCAN+rVV10, and a saddle at which none of the step's bonds was clearly changing. So the search was repeated from another seed. That gave a path whose saddles and end reach +1.67 eV, and whose last energy, with any further reactions, is +2.30 eV. It was less sound or not clearly better, so this record gives the first. The first's last energy is +2.30 eV."], "states": {"about": "All of these are r²SCAN+rVV10's, unless a key names another method. An atom's number is its place in the cell, and a bonded neighbour is any atom within about 1.3 times the sum of the covalent radii, which at a saddle can be a mere contact. Energies count from the surface before the step, with any arriving gas far away. An imaginary wavenumber is from DFT's curvature along a direction that the optimiser's model gave, so its size is a lower limit. Stiff vibrations are the harmonic ones above 1300 cm⁻¹, of the atoms around the reacting bonds alone. A slab's gap and edges are those of the whole thin slab at its k-points, surface states and underside included, so they aren't the material's own. Where a molecule has no bound empty level, its LUMO is a state of its box. The dipole is the whole cell's, and is positive where its positive end is on top.", "in_order": [{"state": "the surface before the step", "is": "a minimum", "energy_eV": 0.0, "lengths_Å": {"Hf112–H145": 3.79, "C138–H145": 1.1, "Hf112–N139": 2.04}, "bonded_neighbours_Å": {"Hf112": "O98 1.99, O104 2.53, N127 2.03, N139 2.04, N115 2.11", "C138": "H144 1.10, H145 1.10, N139 1.45, C137 1.52", "N139": "C140 1.45, C138 1.45, Hf112 2.04", "H145": "C138 1.10"}, "bader_charges_e": {"Hf112": 2.52, "C138": 0.41, "N139": -1.27, "H145": -0.03}, "gap_eV": {"r²SCAN+rVV10": 3.57, "HSE06-D3(BJ)": 4.36}, "band_edges_from_the_vacuum_eV": {"r²SCAN+rVV10": {"highest_filled": -4.76, "lowest_empty": -1.2}, "HSE06-D3(BJ)": {"highest_filled": -5.38, "lowest_empty": -1.02}}, "dipole_e_Å": 0.29}, {"state": "the path's start", "is": "a minimum", "energy_eV": 0.17, "lengths_Å": {"Hf112–H145": 3.18, "C138–H145": 1.1, "Hf112–N139": 2.08}}, {"state": "the saddle", "is": "a saddle", "energy_eV": 1.67, "lengths_Å": {"Hf112–H145": 1.96, "C138–H145": 2.24, "Hf112–N139": 2.39}, "angles_deg": {"C138–H145–Hf112": 88, "N139–Hf112–H145": 76}, "imaginary_wavenumber_per_cm": 107, "bonded_neighbours_Å": {"Hf112": "H145 1.96, O98 2.01, O104 2.46, N127 2.01, N115 2.12, N139 2.39", "C138": "H144 1.08, N139 1.30, C137 1.48", "N139": "C138 1.30, C140 1.46, Hf112 2.39", "H145": "Hf112 1.96"}, "bader_charges_e": {"Hf112": 2.52, "C138": 0.71, "N139": -1.33, "H145": -0.57}, "gap_eV": {"r²SCAN+rVV10": 3.11, "HSE06-D3(BJ)": 4.08}, "dipole_e_Å": 0.62}, {"state": "the path's end", "is": "a minimum", "energy_eV": 1.25, "lengths_Å": {"Hf112–H145": 1.95, "C138–H145": 2.77, "Hf112–N139": 2.34}, "bonded_neighbours_Å": {"Hf112": "H145 1.95, O98 1.99, O104 2.65, N127 2.00, N115 2.13, N139 2.34", "C138": "H144 1.09, N139 1.28, C137 1.48", "N139": "C138 1.28, C140 1.47, Hf112 2.34", "H145": "Hf112 1.95"}, "bader_charges_e": {"Hf112": 2.5, "C138": 0.74, "N139": -1.32, "H145": -0.59}, "gap_eV": {"r²SCAN+rVV10": 3.04, "HSE06-D3(BJ)": 4.11}, "dipole_e_Å": 0.69}, {"state": "the surface after the step", "is": "a minimum", "lengths_Å": {"Hf112–H145": 1.93}, "stiff_vibrations_per_cm": [1463, 3738], "bonded_neighbours_Å": {"Hf112": "H145 1.93, O98 1.94, O104 2.41, N127 2.00, N115 2.09", "H145": "Hf112 1.93"}, "bader_charges_e": {"Hf112": 2.46, "H145": -0.62}, "gap_eV": {"r²SCAN+rVV10": 4.21, "HSE06-D3(BJ)": 5.08}, "band_edges_from_the_vacuum_eV": {"r²SCAN+rVV10": {"highest_filled": -5.41, "lowest_empty": -1.2}, "HSE06-D3(BJ)": {"highest_filled": -6.02, "lowest_empty": -0.95}}, "dipole_e_Å": 0.28}, {"state": "the leaving gas", "is": "a molecule of C₃H₇N", "bonded_neighbours_Å": {"C138": "H144 1.10, N139 1.26, C137 1.49", "N139": "C138 1.26, C140 1.44"}, "bader_charges_e": {"C138": 0.78, "N139": -1.23}, "homo_lumo_gap_eV": {"r²SCAN+rVV10": 5.22, "HSE06-D3(BJ)": 6.42}}]}, "structures": {"about": "Positions in Å of the reacting groups and the atoms that hold them, with the vacuum along +z. The slab is periodic in its plane, so two bonded atoms may be printed a cell apart. The minima and saddles are r²SCAN+rVV10's.", "the path's start": "O98 1.59 11.25 13.74; O104 4.68 11.66 14.20; Hf112 2.54 11.48 15.44; N115 2.82 13.52 15.91; N127 0.91 11.14 16.58; C137 5.03 9.83 18.28; C138 5.02 9.95 16.76; N139 3.69 9.89 16.15; C140 3.02 8.62 16.41; H141 6.05 9.91 18.65; H142 4.63 8.88 18.61; H143 4.44 10.63 18.74; H144 5.66 9.16 16.34; H145 5.48 10.91 16.50; H146 2.70 8.51 17.45; H147 3.68 7.77 16.18; H148 2.12 8.52 15.79", "the saddle": "O98 1.70 11.28 13.78; O104 4.73 11.75 14.28; Hf112 2.62 11.60 15.54; N115 2.67 13.70 15.82; N127 1.05 11.26 16.74; C137 4.19 8.48 17.66; C138 4.16 9.28 16.41; N139 3.22 9.28 15.52; C140 2.08 8.38 15.70; H141 4.87 8.92 18.39; H142 4.58 7.48 17.41; H143 3.20 8.35 18.10; H144 5.08 9.78 16.14; H145 4.05 11.47 16.87; H146 1.55 8.53 16.65; H147 2.41 7.34 15.64; H148 1.37 8.56 14.89", "the path's end": "O98 1.63 11.24 13.83; O104 4.70 11.45 14.12; Hf112 2.50 11.58 15.58; N115 2.53 13.69 15.85; N127 0.96 11.22 16.82; C137 4.40 7.52 16.97; C138 4.12 8.93 16.62; N139 3.09 9.35 15.99; C140 2.09 8.36 15.58; H141 5.26 7.44 17.63; H142 4.61 6.96 16.06; H143 3.53 7.05 17.44; H144 4.85 9.70 16.89; H145 4.26 11.69 16.41; H146 1.58 7.95 16.45; H147 2.56 7.55 15.03; H148 1.35 8.84 14.95"}, "notes_on_the_results": {"doubts": ["At the saddle none of the step's own bonds is clearly forming or breaking: each is either well beyond a bond's length or little changed by the unstable mode, in which H145 moves most. So it's either a very loose saddle or that of another motion on the way, such as a group's turning. Values that rest on it are this path's, and a better path may lie lower."]}, "run_times": ["search for the lowest product with the learned potential PET-MAD and D3(BJ), 2 runs (148 to 161 atoms): 605 to 1,077 s each on 16 vCPUs (AMD EPYC).", "first guesses at the step's saddles with the learned potential PET-MAD and D3(BJ), 3 runs (148 to 161 atoms): 800 to 890 s each on 16 vCPUs (AMD EPYC).", "relaxations with a learned potential, and not DFT, 2 runs (137 to 148 atoms): 13 to 71 s each on one shared H100.", "checks of the proposed structures with the learned potential PET-MAD and D3(BJ), 4 runs (148 to 161 atoms): 67 to 486 s each on 8 vCPUs (AMD EPYC, Intel Xeon).", "r²SCAN+rVV10 relaxation in our DFT code, with the learned potential PET-MAD choosing the steps, 13 runs (112 to 148 atoms): 32 to 252 s each on 16 vCPUs (AMD EPYC, Intel Xeon).", "r²SCAN+rVV10 single point in our DFT code, with a search for lower electronic states, 19 runs (112 to 148 atoms): 43 to 194 s each on 16 vCPUs (AMD EPYC, Intel Xeon).", "r²SCAN+rVV10 relaxation of a molecule in our DFT code, with the learned potential PET-MAD choosing the steps (49 atoms): 60 s on 16 vCPUs (AMD EPYC).", "r²SCAN+rVV10 single point of a molecule in our DFT code, with a search for lower electronic states (49 atoms): 68 s on 16 vCPUs (AMD EPYC).", "search for the step's paths with the learned potential PET-MAD and D3(BJ), 2 runs (148 atoms): 2,588 to 5,970 s each on 16 vCPUs (Intel Xeon).", "searches for saddles and their ends with a learned potential, and not DFT, 6 runs (148 atoms): 5 to 112 s each on one shared H100.", "turning groups about their bonds, with no energies, 2 runs: 3 to 5 s each on 4 vCPUs (AMD EPYC).", "r²SCAN+rVV10 search for saddles and their ends in our DFT code, with the learned potential PET-MAD choosing the steps, 2 runs (148 atoms): 1,342 to 2,478 s each on 16 vCPUs (AMD EPYC, Intel Xeon).", "r²SCAN+rVV10 relaxation of a molecule in our DFT code, with the learned potential PET-MAD choosing the steps, 2 runs (11 atoms): 27 to 33 s each on 8 vCPUs (AMD EPYC, Intel Xeon).", "r²SCAN+rVV10 single point of a molecule in our DFT code, with a search for lower electronic states, 2 runs (11 atoms): 54 to 57 s each on 8 vCPUs (AMD EPYC, Intel Xeon).", "rev-vdW-DF2 single point in our DFT code, with a search for lower electronic states, 2 runs (137 to 148 atoms): 84 to 229 s each on 16 vCPUs (Intel Xeon).", "RPBE single point in our DFT code, with a search for lower electronic states, 2 runs (137 to 148 atoms): 48 to 79 s each on 16 vCPUs (AMD EPYC, Intel Xeon).", "HSE06-D3(BJ) single point in our DFT code, with a search for lower electronic states, 2 runs (137 to 148 atoms): 14 to 15 s each on one H200.", "ωB97M-V single point in our DFT code, with a search for lower electronic states, 2 runs (137 to 148 atoms): 29 to 34 s each on one H200.", "rev-vdW-DF2 single point of a molecule in our DFT code, with a search for lower electronic states, 2 runs (11 atoms): 30 to 34 s each on 8 vCPUs (AMD EPYC).", "RPBE single point of a molecule in our DFT code, with a search for lower electronic states, 2 runs (11 atoms): 16 to 18 s each on 8 vCPUs (AMD EPYC).", "HSE06-D3(BJ) single point of a molecule in our DFT code, with a search for lower electronic states, 2 runs (11 atoms): 35 to 40 s each on 8 vCPUs (AMD EPYC).", "ωB97M-V single point of a molecule in our DFT code, with a search for lower electronic states, 2 runs (11 atoms): 111 to 135 s each on 8 vCPUs (AMD EPYC).", "rev-vdW-DF2 single points on 3 structures in our DFT code, with a search for lower electronic states, 2 runs (148 atoms): 186 to 266 s each on 16 vCPUs (AMD EPYC, Intel Xeon).", "RPBE single points on 3 structures in our DFT code, with a search for lower electronic states, 2 runs (148 atoms): 149 to 178 s each on 16 vCPUs (AMD EPYC, Intel Xeon).", "HSE06-D3(BJ) single points on 3 structures in our DFT code, with a search for lower electronic states, 2 runs (148 atoms): 42 to 50 s each on one H200.", "ωB97M-V single points on 3 structures in our DFT code, with a search for lower electronic states, 2 runs (148 atoms): 100 to 110 s each on one H200.", "r²SCAN+rVV10 force constants by finite differences in our DFT code, 7 runs (137 to 148 atoms): 447 to 1,850 s each on 16 vCPUs (AMD EPYC, Intel Xeon).", "r²SCAN+rVV10 force constants by finite differences in our DFT code, 2 runs (11 atoms): 299 to 654 s each on 8 vCPUs (AMD EPYC, Intel Xeon)."]}